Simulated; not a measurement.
{"formula": "OsO(PO4)", "space_group": "C2/c", "property": "a calculation that gave no result", "of": {"calculation": "a fit to the energies of spin orders", "settings": {"transition": "Néel"}}, "method": {"name": "a fit to the energies of spin orders, for the crystal as relaxed in r²SCAN", "program": "The DFT code for the ground state"}, "notes": ["The remaining notes are on the crystal's structure and ground state.", "With spin–orbit coupling a gap in r²SCAN is usually too narrow, so it needn't be nearer the real one than the gap without.", "The magnetic orders were compared without spin–orbit coupling, which is strong on Os, and can change which is lowest.", "r²SCAN can choose the wrong magnetic order, or give one to a crystal that really has none."], "caution": "The crystal's structure or ground state is in some doubt; see the notes after the results.", "structure": {"cell": {"a": 6.697, "b": 8.058, "c": 7.122, "beta": 116.26}, "sites": [["Os", "4a", 0, 0, 0], ["P", "4e", 0, 0.329, 0.25], ["O", "4e", 0, 0.9328, 0.25], ["O", "8f", 0.0912, 0.2228, 0.1254], ["O", "8f", 0.1851, 0.4411, 0.4032]], "relaxed_in": "r²SCAN", "starting_structure": "a calculated one from the Open Quantum Materials Database"}, "ground_state": {"method": "r²SCAN", "program": "dft", "energy_above_hull_meV_per_atom": 0, "magnetic_order": "antiferromagnetic"}, "notes_on_the_results": {"notes": ["The calculation in r²SCAN gave no ordering temperature. The couplings were to be fitted to the energies of collinear orders. 16 runs were made, in cells of up to 28 atoms, of which 10 are left out, for moments that changed their sizes or directions. The k-meshes have 50 to 120 points. That leaves too few to fix the couplings, so there are no values. Spins that turn over or change size with their order don't follow a Heisenberg model.", "The remaining notes are on the crystal's structure and ground state.", "Without a U, the gap in r²SCAN of a compound with moments on an open d shell can be several times too narrow."]}, "run_times": {"this_calculation": ["r²SCAN single point, 23 runs (spin-polarised): from 6 s (28 atoms, 60 k-points) to 52 s (28 atoms, 72 k-points) on 16 vCPUs, summing to 7.4 min."]}}